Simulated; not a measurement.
{"formula": "Li4Ti3V5O16", "space_group": "P1", "property": "relaxed structure and formation energy", "method": {"name": "r²SCAN+U (U = 1.4 eV on Ti and 1 eV on V)", "program": "dft", "known_error": "On oxides and halides with a U in our tests, it missed measured formation enthalpies by 0.03 eV per atom and volumes by 1% on average. Its competing phases and elements may have used any of our builds. Put on one zero, their energies agreed within 0.13 meV per atom in nine of ten, but about one magnetic run in fifty ended in another state."}, "notes": ["A learned potential took the relaxation's first steps, and DFT finished it. No distortion of lower symmetry was looked for, except any that an order of spins or orbitals brings, so the crystal may be unstable against one.", "The hull is built from a list of measured and predicted phases of these elements, in the same method. Most of those were relaxed by a learned potential and then loosely by DFT, which in a few left the potential's cell as it was.", "The energies of the metals with a U, and of O₂, F₂ and Cl₂, each have a shift that is fitted to measured formation enthalpies.", "A label such as Li1 counts that element's sites, in the structure's order.", "The formation energy is relative to bcc Li, Ti's fitted energy, V's fitted energy and O₂'s fitted energy.", "Our list of phases has no other structure of this formula, so none was compared.", "The relaxed crystal is itself among the listed phases, one from the Materials Project.", "In our tests on oxides, the gap in r²SCAN with a U missed measured ones by 0.5 eV on average, and was about as often too wide as too narrow.", "r²SCAN+U can choose the wrong magnetic order, or give one to a crystal that really has none."], "caution": "Some of these results are doubtful; see the notes after them.", "values": {"formation_energy_eV_per_atom": -2.74, "energy_above_hull_meV_per_atom": 19, "band_gap_eV": 0.67, "gap_is_direct": false, "least_direct_gap_eV": 0.72, "density_g_per_cm3": 4.01, "volume_Å3_per_atom": 10.09, "magnetic_order": "ferromagnetic", "kind_of_order_is_decided_in_this_method": false, "net_moment_μB_per_formula_unit": 9.0, "dimensions_of_bonding": 3, "is_polar": true, "nearest_neighbours_Å": {"Li–O": 1.75, "V–O": 1.89, "Ti–O": 1.9}, "neighbours": {"Li1 and Li2": "4 O at 1.75 to 1.98 Å [LiO₄, with angles of 94 to 125°]", "Li3 and Li4": "4 O at 1.94 to 1.97 Å [LiO₄ tetrahedron, angles 102 to 114°]", "Ti1, Ti2 and Ti3": "6 O at 1.90 to 2.07 Å [TiO₆ octahedron, angles 81 to 101°]", "V1 and V5": "6 O at 1.97 to 2.05 Å [VO₆ octahedron, angles 79 to 99°]", "V2": "6 O at 1.89 to 2.06 Å [VO₆ octahedron, angles 80 to 100°]", "V3 and V4": "6 O at 2.00 to 2.13 Å [VO₆ octahedron, angles 77 to 96°]", "O1, O2, O4, O7, O9, O10, O11, O12 and O14": "1 Ti at 1.91 to 2.07 Å, 1 Li at 1.94 to 1.96 Å and 2 V at 1.95 to 2.06 Å", "O3 and O8": "1 Li at 1.94 to 1.97 Å and 3 V at 1.89 to 2.12 Å", "O5, O6 and O13": "2 Ti at 1.94 to 1.98 Å, 1 Li at 1.96 to 1.98 Å and 1 V at 2.05 to 2.13 Å", "O15": "1 Li at 1.75 Å, 2 Ti at 1.93 Å and 1 V at 2.01 Å", "O16": "1 Li at 1.75 Å, 1 Ti at 1.90 Å and 2 V at 1.99 and 2.01 Å"}, "shortest_distances_of_other_pairs_Å": {"Li–V": 2.65, "Li–Ti": 2.73, "V–V": 2.77, "Ti–V": 2.88, "Ti–Ti": 2.88, "Li–Li": 3.43}, "lowest_mixture_of_other_formulas": [{"formula": "LiTiVO4", "space_group": "Imma", "share_of_atoms": 0.625, "formation_energy_eV_per_atom": -2.841, "structure_is_from": "the Materials Project"}, {"formula": "V2O3", "space_group": "C2/c", "share_of_atoms": 0.179, "formation_energy_eV_per_atom": -2.517, "structure_is_from": "the Materials Project"}, {"formula": "Li3VO4", "space_group": "Pmn2_1", "share_of_atoms": 0.143, "formation_energy_eV_per_atom": -2.5, "structure_is_from": "the Materials Project"}, {"formula": "TiO2", "space_group": "I4_1/amd", "share_of_atoms": 0.054, "formation_energy_eV_per_atom": -3.301, "structure_is_from": "the Materials Project"}], "energy_above_that_mixture_meV_per_atom": 19}, "structure": {"cell": {"a": 5.813, "b": 5.876, "c": 9.517, "alpha": 89.82, "beta": 89.94, "gamma": 60.33}, "sites": [["Li", "1a", 0, 0, 0], ["Li", "1a", 0.0069, 0.9813, 0.5046], ["Li", "1a", 0.3275, 0.3349, 0.6027], ["Li", "1a", 0.6675, 0.6578, 0.1033], ["Ti", "1a", 0.1672, 0.1631, 0.2818], ["Ti", "1a", 0.6633, 0.1606, 0.2825], ["Ti", "1a", 0.8221, 0.3435, 0.7754], ["V", "1a", 0.172, 0.6501, 0.2864], ["V", "1a", 0.3412, 0.8416, 0.789], ["V", "1a", 0.3352, 0.3291, 0.0096], ["V", "1a", 0.6615, 0.6682, 0.5103], ["V", "1a", 0.8213, 0.8339, 0.7897], ["O", "1a", 0.0414, 0.4644, 0.1584], ["O", "1a", 0.1635, 0.1673, 0.896], ["O", "1a", 0.1649, 0.6799, 0.8903], ["O", "1a", 0.3309, 0.8222, 0.3956], ["O", "1a", 0.3447, 0.3033, 0.3964], ["O", "1a", 0.4843, 0.0259, 0.1621], ["O", "1a", 0.4884, 0.4636, 0.159], ["O", "1a", 0.5056, 0.9656, 0.6633], ["O", "1a", 0.5158, 0.5208, 0.6583], ["O", "1a", 0.6659, 0.6508, 0.8993], ["O", "1a", 0.6677, 0.1641, 0.8962], ["O", "1a", 0.8401, 0.8228, 0.3964], ["O", "1a", 0.8413, 0.3107, 0.3949], ["O", "1a", 0.9552, 0.523, 0.6587], ["O", "1a", 0.9987, 0.9963, 0.1843], ["O", "1a", 0.9966, 0.0087, 0.6881]], "relaxed_in": "r²SCAN+U (U = 1.4 eV on Ti and 1 eV on V)", "before_relaxation": {"source": "a calculated one from the Alexandria database", "space_group": "P1", "cell": {"a": 5.92, "b": 5.946, "c": 9.69, "alpha": 89.16, "beta": 89.66, "gamma": 60.26}, "sites": [["Li", "1a", 0, 0, 0], ["Li", "1a", 0.0137, 0.9814, 0.5018], ["Li", "1a", 0.3262, 0.3289, 0.5992], ["Li", "1a", 0.6755, 0.6481, 0.0994], ["Ti", "1a", 0.1997, 0.1375, 0.2717], ["Ti", "1a", 0.674, 0.1786, 0.2889], ["Ti", "1a", 0.8171, 0.3409, 0.7745], ["V", "1a", 0.1657, 0.6458, 0.2851], ["V", "1a", 0.3362, 0.84, 0.7863], ["V", "1a", 0.3379, 0.3257, 0.0073], ["V", "1a", 0.6642, 0.6656, 0.5092], ["V", "1a", 0.8287, 0.8265, 0.7871], ["O", "1a", 0.0466, 0.4574, 0.1565], ["O", "1a", 0.1637, 0.163, 0.8913], ["O", "1a", 0.1743, 0.6729, 0.8923], ["O", "1a", 0.333, 0.8176, 0.3927], ["O", "1a", 0.3464, 0.2933, 0.3922], ["O", "1a", 0.4867, 0.0191, 0.1562], ["O", "1a", 0.4913, 0.4609, 0.1602], ["O", "1a", 0.5016, 0.9604, 0.663], ["O", "1a", 0.517, 0.514, 0.6573], ["O", "1a", 0.6643, 0.6465, 0.8947], ["O", "1a", 0.6734, 0.1596, 0.8944], ["O", "1a", 0.8381, 0.8272, 0.3962], ["O", "1a", 0.8394, 0.3127, 0.3946], ["O", "1a", 0.9555, 0.5183, 0.6573], ["O", "1a", 0.9965, 0.9984, 0.1851], ["O", "1a", 0.9994, 0.0069, 0.686]]}}, "notes_on_the_results": {"notes": ["Another state ties with parallel spins, which are shown by convention.", "Through its 4 O, each Li shares edges with 0 to 2 Ti and 0 to 2 V, and corners with 1 to 5 Ti and 4 to 8 V. Through their 6 O, Ti1 and Ti2 each share edges with 1 Li, 2 Ti and 3 V, and corners with 4 Li and 2 V. Through its 6 O, Ti3 shares edges with 1 Li and 5 V, and corners with 4 Li and 2 V. Through its 6 O, each V shares edges with 0 to 1 Li, 1 to 4 Ti and 1 to 3 V, and corners with 4 to 6 Li, 0 to 4 Ti and 2 to 4 V (V–O–V 126 to 130°).", "The TiO₂ in the mixture lies 8 meV per atom below its usual form, which is in space group P4_2/mnm (COD 9001681).", "The magnetic order is undecided, since the lowest states are too close to rank with confidence.", "The gap depends on the order: in r²SCAN+U and on the same k-points, another state, with opposed spins and no net moment, has a gap that is 0.06 eV wider.", "Occupations of the d shells' natural orbitals, out of 1 for each spin, with U = 1.4 eV on Ti and 1 eV on V: Ti1, majority 0.31, 0.30, 0.18, 0.17 × 2 and minority 0.30, 0.29, 0.16, 0.15 × 2; Ti2, majority 0.31, 0.30, 0.18, 0.17 × 2 and minority 0.30, 0.29, 0.16, 0.15 × 2; Ti3, majority 0.31 × 2, 0.19, 0.17, 0.16 and minority 0.30, 0.29, 0.17, 0.15 × 2; V1, majority 0.96, 0.94, 0.30, 0.23, 0.16 and minority 0.23, 0.21, 0.11, 0.08 × 2. Other sites are left out.", "The electrons with a U may settle in several states, and this is the lowest that a search found in this cell.", "The band gap is indirect, from the zone-boundary point k = (0, 0.5, 0) to the zone-boundary point k = (0, 0, 0.5). Both edges of the gap belong to the majority spin. The least direct gap within one spin lies at the zone-boundary point k = (0, 0.5, 0). Here k is in the reciprocal axes of the conventional cell."]}, "run_times": {"relaxation_and_ground_state": ["The learned potential PET-OMat, first guess at the structure, which DFT may not use (28 atoms): 19 s on 4 vCPUs (AMD EPYC).", "r²SCAN+U single point, 52 runs: from 17 s (28 atoms, 24 k-points, spin-polarised, light settings) to 4.0 min (28 atoms, 192 k-points, spin-polarised) on 16 vCPUs, summing to 89 min.", "r²SCAN+U search for the lowest filling of the orbitals, 2 runs (28 atoms, 12 k-points, spin-polarised, light settings): 1.8 to 16 min each on 4 vCPUs (Intel Xeon).", "r²SCAN+U relaxation, 9 runs (spin-polarised): from 3.3 min (56 atoms, 84 k-points, 2 steps) to 11 min (56 atoms, 40 k-points, 16 steps) on 16 vCPUs (Intel Xeon), summing to 50 min.", "r²SCAN+U single point with band energies, 3 runs (28 atoms, 168 k-points, spin-polarised): from 89 s (bands at 30 k-points) to 3.9 min (bands at 259 k-points) on 16 vCPUs (Intel Xeon), summing to 6.9 min.", "Together these used 40 vCPU-hours."]}}